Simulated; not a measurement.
{"formula": "Cd12Ge17B8O58", "space_group": "P-4", "property": "relaxed structure and ground state", "method": {"name": "r²SCAN+D3", "program": "dft", "in_general": "The crystal is relaxed with density functional theory in a plane-wave PAW code, using r²SCAN+D3, with spin. That is r²SCAN, a meta-GGA functional, with the D3(BJ) correction for dispersion forces. DFT starts from a learned potential's guess (PET-MAD or PET-OMat) where that lies near the starting structure, and from the starting structure too where the guess goes far. A few collinear magnetic orders are tried wherever a moment survives, and the relaxation keeps the starting symmetry unless such an order lowers it. All this is at 0 K, for perfectly ordered crystals, without zero-point energy, spin–orbit coupling or a Hubbard U. D3 adds an attraction between pairs of atoms, whose strength goes by their elements and their numbers of neighbours. It is used with Becke–Johnson damping and without its three-body term. D4 has one, but its pair terms differ too, since they depend on charges and have other fitted numbers. In the binding between layers, chains or molecules, that difference outweighed the triples in about half of 38 crystals that we compared. For some elements the pairs' strength can change abruptly with the number of neighbours, which put steps of up to 75 meV per atom in the energies of their measured crystals as we scaled the cells. Such steps turned up with Cr, Mn, Fe, Co, Ni, Ge, Mo, Tc, Ru, Pd, In, Sn, W, Re, Tl and Pb, though seldom with some of them."}, "notes": ["The dispersion term of r²SCAN+D3 can change abruptly with an atom's number of neighbours. As we scaled measured crystals' cells, this put steps of up to 5 meV per atom in the energies of some with Ge. We didn't check this crystal or its elements' references for such a step. One could make its cell and energy wrong."], "values": {"volume_Å3_per_atom": 10.99, "density_g_per_cm3": 5.72, "formation_energy_eV_per_atom": -1.916, "band_gap_eV": 2.72, "least_direct_gap_eV": 2.92, "magnetic_order": "none"}, "structure": {"cell": {"a": 14.92, "c": 4.692}, "sites": [["Cd", "4h", 0.0104, 0.3251, 0.4857], ["Cd", "4h", 0.1067, 0.8533, 0.4888], ["Cd", "4h", 0.2468, 0.6385, 0.4975], ["Ge", "1a", 0, 0, 0], ["Ge", "4h", 0.1042, 0.5139, 1.0008], ["Ge", "4h", 0.1915, 0.2832, 0.0009], ["Ge", "4h", 0.2166, 0.4228, 0.499], ["Ge", "4h", 0.3554, 0.4629, 0.9931], ["B", "4h", 0.0273, 0.1849, 0.9598], ["B", "4h", 0.1186, 0.7079, 0.9727], ["O", "2g", 0, 0.5, 0.1806], ["O", "4h", 0.0219, 0.0951, 0.7972], ["O", "4h", 0.0345, 0.1786, 0.256], ["O", "4h", 0.0506, 0.7666, 0.8477], ["O", "4h", 0.1017, 0.618, 0.8293], ["O", "4h", 0.1068, 0.2279, 0.813], ["O", "4h", 0.1123, 0.4327, 0.7312], ["O", "4h", 0.1221, 0.7065, 0.2727], ["O", "4h", 0.1426, 0.3496, 0.267], ["O", "4h", 0.1863, 0.5201, 0.2681], ["O", "4h", 0.2053, 0.7382, 0.8331], ["O", "4h", 0.2572, 0.3295, 0.729], ["O", "4h", 0.2811, 0.5037, 0.7289], ["O", "4h", 0.3131, 0.3939, 0.2636], ["O", "4h", 0.3995, 0.5584, 0.1664]], "relaxed_in": "r²SCAN+D3", "starting_structure": "a measured one from the Crystallography Open Database", "before_relaxation": {"space_group": "P-4", "cell": {"a": 14.928, "c": 4.697}, "sites": [["Cd", "4h", 0.0108, 0.3253, 0.4838], ["Cd", "4h", 0.1064, 0.8537, 0.4898], ["Cd", "4h", 0.2461, 0.6383, 0.4972], ["Ge", "1a", 0, 0, 0], ["Ge", "4h", 0.1045, 0.5136, 0.9999], ["Ge", "4h", 0.192, 0.2827, 0.0009], ["Ge", "4h", 0.2168, 0.4223, 0.4981], ["Ge", "4h", 0.3553, 0.4624, 0.9927], ["B", "4h", 0.0276, 0.1849, 0.9626], ["B", "4h", 0.118, 0.7074, 0.9736], ["O", "2g", 0, 0.5, 0.1767], ["O", "4h", 0.0213, 0.0948, 0.7983], ["O", "4h", 0.0342, 0.1784, 0.2575], ["O", "4h", 0.0495, 0.7655, 0.8474], ["O", "4h", 0.1024, 0.6172, 0.8295], ["O", "4h", 0.1074, 0.2267, 0.8151], ["O", "4h", 0.1132, 0.4326, 0.7297], ["O", "4h", 0.1213, 0.706, 0.2741], ["O", "4h", 0.1432, 0.3491, 0.2665], ["O", "4h", 0.1862, 0.5193, 0.2697], ["O", "4h", 0.2052, 0.7373, 0.8346], ["O", "4h", 0.257, 0.3288, 0.7271], ["O", "4h", 0.2814, 0.5031, 0.7265], ["O", "4h", 0.3128, 0.394, 0.2634], ["O", "4h", 0.3988, 0.5584, 0.1622]]}}, "measured": ["The calculation began from the structure of COD 4326212 (Xu et al., Inorganic Chemistry, 2011, doi:10.1021/ic2008254)."], "notes_on_the_results": {"notes": ["Relaxed Cd₁₂Ge₁₇B₈O₅₈: space group P-4, 95 atoms in the primitive cell, 10.99 Å³ per atom, 5.72 g/cm³", "Neighbours: Cd1 has 8 O (7 at 2.25 to 2.56 and 1 at 2.98 Å) [1 more O at 3.41 Å]. Cd2 has 8 O at 2.28 to 2.78 Å. Cd3 has 7 O at 2.25 to 2.68 Å [1 more O at 3.00 Å]. Ge1, Ge2, Ge3 and Ge5 have 4 O at 1.74 to 1.78 Å [GeO₄ tetrahedron, angles 103 to 122°]. Ge4 has 6 O at 1.86 to 1.91 Å [GeO₆ octahedron, angles 84 to 95°]. B1 and B2 have 4 O at 1.40 to 1.54 Å. O1 has 2 Ge at 1.78 Å (123° apart) and 2 Cd at 2.98 Å. O2, O5 and O6 have 1 B at 1.51 to 1.54 Å, 1 Ge at 1.74 to 1.75 Å (B–O–Ge 117 to 125°) and 2 Cd at 2.30 to 2.68 Å. O3 and O8 have 1 B at 1.40 to 1.41 Å and 3 Cd at 2.26 to 2.46 Å. O4 has 2 B at 1.46 and 1.47 Å (135° apart) and 2 Cd at 2.28 and 2.36 Å. O7, O9, O10, O12 and O13 have 2 Ge at 1.75 to 1.91 Å (119 to 123° apart) and 1 Cd at 2.25 to 2.49 Å. O11 has 1 B at 1.52 Å, 1 Ge at 1.75 Å (B–O–Ge 124°) and 2 Cd at 2.25 and 2.78 Å. O14 has 2 Ge at 1.75 and 1.87 Å (125° apart) and 1 Cd at 2.57 Å. O15 has 2 Ge at 1.76 and 1.77 Å (126° apart). The shortest Cd–B distance is 2.99 Å, Ge–Ge 3.14 Å, Cd–Cd 3.18 Å and Cd–Ge 3.25 Å.", "Formation energy: −1.916 eV per atom, from hcp Cd (space group P6_3/mmc), Ge (space group Fd-3m), α-rhombohedral B (space group R-3m) and O₂ molecules.", "Magnetism: no moments survive from a start with parallel spins.", "Band gap (r²SCAN+D3): 2.72 eV, indirect, from R to Γ. The least direct gap is 2.92 eV, at Γ."]}, "run_times": {"this_calculation": ["The learned potential PET-MAD, first guess at the structure, which DFT may not use (95 atoms): 30 s on 4 vCPUs (Intel Xeon).", "r²SCAN+D3 single point, 2 runs (95 atoms): 49 s (12 k-points, spin-polarised) and 65 s (40 k-points) on 16 vCPUs (AMD EPYC).", "r²SCAN+D3 relaxation (95 atoms, 12 k-points, 6 steps): 2.5 min on 16 vCPUs (Intel Xeon).", "r²SCAN+D3 single point with band energies, 3 runs (95 atoms, 12 k-points): from 38 s (bands at 9 k-points) to 2.7 min (bands at 24 k-points) on 16 vCPUs, summing to 5.7 min.", "s-dftd3, D3 dispersion energies at several volumes (95 atoms): 1 s on 4 vCPUs (Intel Xeon).", "Together these used 2.7 vCPU-hours."]}}